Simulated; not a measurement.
{"formula": "CeAgAl3", "space_group": "I4mm", "property": "relaxed structure and formation energy", "method": {"name": "r²SCAN", "program": "dft", "known_error": "On alloys and other crystals with few anions or none in our tests, it missed measured formation enthalpies by 0.05 eV per atom and volumes by 1.5% on average. Its competing phases and elements may have used any of our builds. Put on one zero, their energies agreed within 0.13 meV per atom in nine of ten, but about one magnetic run in fifty ended in another state."}, "notes": ["A learned potential took the relaxation's first steps, and DFT finished it. No distortion of lower symmetry was looked for, except any that an order of spins or orbitals brings, so the crystal may be unstable against one.", "The hull is built from a list of measured and predicted phases of these elements, in the same method. Most of those were relaxed by a learned potential and then loosely by DFT, which in a few left the potential's cell as it was.", "In our tests the cohesive energies of 22 transition metals missed by 0.4 eV per atom on average, and a compound carries its elements' errors in proportion.", "The states at the Fermi level are averaged over about 0.1 eV.", "A label such as Al1 counts that element's sites, in the structure's order.", "The formation energy is relative to fcc Ce, fcc Ag and fcc Al.", "The relaxed crystal is itself among the listed phases, one from the Materials Project.", "r²SCAN leaves the 4f electron of trivalent Ce at the Fermi level, which can make an insulator a metal. A partly filled 4f shell has several states in r²SCAN, and a calculation can end in one that is up to 0.1 eV per atom above the lowest.", "r²SCAN can give a metal moments that are too large, or that the real one lacks, and can choose the wrong order.", "The moment on Ce is the spin alone, without the orbital moment, which opposes the spin and is usually larger."], "caution": "Some of these results are doubtful; see the notes after them.", "structure": {"cell": {"a": 4.303, "c": 11.121}, "sites": [["Ce", "2a", 0, 0, 0], ["Ag", "2a", 0, 0, 0.3648], ["Al", "2a", 0, 0, 0.5914], ["Al", "4b", 0, 0.5, 0.2366]], "relaxed_in": "r²SCAN", "before_relaxation": {"source": "a calculated one from the Materials Project", "space_group": "I4mm", "cell": {"a": 4.306, "c": 11.09}, "sites": [["Ce", "2a", 0, 0, 0], ["Ag", "2a", 0, 0, 0.3651], ["Al", "2a", 0, 0, 0.5924], ["Al", "4b", 0, 0.5, 0.2371]]}}, "values": {"formation_energy_eV_per_atom": -0.425, "energy_above_hull_meV_per_atom": 0, "cohesive_energy_eV_per_atom": 3.95, "band_gap_eV": 0.0, "states_at_fermi_level_per_eV_per_atom": 0.29, "unenhanced_sommerfeld_coefficient_mJ_per_K2_per_mol_of_atoms": 0.69, "density_g_per_cm3": 5.3, "volume_Å3_per_atom": 20.59, "magnetic_order": "antiferromagnetic", "kind_of_order_is_decided_in_this_method": false, "net_moment_μB_per_formula_unit": 0.0, "dimensions_of_bonding": 3, "is_polar": true, "nearest_neighbours_Å": {"Ag–Al": 2.52, "Ce–Al": 3.21}, "neighbours": {"Ce": "12 Al (4 at 3.21, 4 at 3.40 and 4 at 3.63 Å) and 4 Ag at 3.39 Å", "Ag": "5 Al (1 at 2.52 and 4 at 2.58 Å) and 4 Ce at 3.39 Å", "Al1": "1 Ag at 2.52 Å, 4 Al at 2.69 Å and 4 Ce at 3.21 Å", "Al2": "2 Ag at 2.58 Å, 6 Al (2 at 2.69 and 4 at 3.04 Å) and 4 Ce (2 at 3.40 and 2 at 3.63 Å) [distorted cuboctahedron]"}, "lowest_mixture_of_other_formulas": [{"formula": "CeAg2Al3", "space_group": "P6/mmm", "share_of_atoms": 0.6, "formation_energy_eV_per_atom": -0.375, "structure_is_by_analogy": true}, {"formula": "CeAl3", "space_group": "P6_3/mmc", "share_of_atoms": 0.4, "formation_energy_eV_per_atom": -0.45, "structure_is_from": "the Materials Project"}], "energy_above_that_mixture_meV_per_atom": -20}, "notes_on_the_results": {"notes": ["Learned potentials relaxed some other structures of this formula and put them higher, and DFT didn't calculate them, so one may still be lower. The nearest is in space group I-4m2, and is estimated to lie about 35 meV per atom higher.", "The magnetic order is undecided, since the lowest states are too close to rank with confidence.", "Its electrons could fill whole bands, but these overlap the next by at least 0.72 eV."]}, "run_times": {"relaxation_and_ground_state": ["The learned potential PET-MAD, first guess at the structure, which DFT may not use (5 atoms): 9 s on 4 vCPUs (AMD EPYC).", "r²SCAN single point, 5 runs (spin-polarised): from 13 s (5 atoms, 128 k-points) to 45 s (5 atoms, 864 k-points) on 4 vCPUs (AMD EPYC), summing to 2.6 min.", "r²SCAN single point, 2 runs (10 atoms, spin-polarised): 12 s (144 k-points, light settings) and 98 s (432 k-points) on 16 vCPUs.", "r²SCAN relaxation (5 atoms, 400 k-points, spin-polarised, 7 steps): 2.7 min on 4 vCPUs (Intel Xeon).", "r²SCAN single point (5 atoms, 288 k-points, light settings): 5 s on 4 vCPUs (Intel Xeon).", "r²SCAN single point with band energies (10 atoms, 432 k-points, bands at 186 k-points, spin-polarised): 88 s on 16 vCPUs (Intel Xeon).", "Together these used 75 vCPU-minutes."]}}